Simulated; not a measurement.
{"formula": "BiSiTe3", "space_group": "R-3", "property": "quasiparticle band gap", "method": {"name": "G₀W₀ from r²SCAN, without phonons or spin–orbit coupling, but for the values that name the coupling", "program": "dft", "known_error": "In our tests on nine simple compounds of Tl, Pb or Bi, G₀W₀ from r²SCAN was 0.3 eV too wide on average with spin–orbit coupling."}, "notes": ["For the gap with spin–orbit coupling, each band edge is moved as the coupling moves it in r²SCAN.", "The DFT code gives the quasiparticle levels, and our own scripts extrapolate them in plane waves and k-points and interpolate them onto a denser mesh of k-points.", "Coordinates of k are in the reciprocal axes of the conventional cell.", "The remaining notes are on the crystal's structure and ground state.", "The ground state's two gaps alone don't show whether spin–orbit coupling has inverted the bands."], "caution": "Some of these results are doubtful; see the notes after them.", "structure": {"cell": {"a": 7.302, "c": 21.84}, "sites": [["Bi", "6c", 0, 0, 0.1671], ["Si", "6c", 0, 0, 0.4471], ["Te", "18f", 0.002, 0.3272, 0.591]], "relaxed_in": "r²SCAN+rVV10", "starting_structure": "a calculated one from the Open Quantum Materials Database"}, "values": {"band_gap_eV": 1.43, "gap_type": "direct", "valence_top_at": "zone-boundary point k = (0, 0, 1.5)", "conduction_bottom_at": "zone-boundary point k = (0, 0, 1.5)", "least_direct_gap_eV": 1.43, "numerical_error_eV": 0.06, "quasiparticle_weight_at_valence_top": 0.76, "quasiparticle_weight_at_conduction_bottom": 0.77, "gap_between_the_same_states_in_r²SCAN_eV": 1.04, "gap_between_the_same_states_with_bare_exchange_eV": 5.3, "band_gap_with_spin_orbit_eV": 0.67, "least_direct_gap_with_spin_orbit_eV": 0.67}, "measured": ["Measured: band gap 0.25 eV (infrared absorption edge)."], "ground_state": {"method": "r²SCAN+rVV10", "program": "dft", "energy_above_hull_meV_per_atom": 0, "band_gap_eV": 1.02, "band_gap_with_spin_orbit_eV": 0.29, "magnetic_order": "none"}, "notes_on_the_results": {"notes": ["Those differ slightly, which adds to the error of any difference between the runs, and can by itself fail a check.", "G₀W₀ starts from r²SCAN without rVV10, whose gap on this structure is 1.04 eV.", "On 16 k-points, with the screening and the empty bands cut off at 100 eV, G₀W₀'s gap is an unconverged 1.34 eV. Extrapolating the mesh, from 8 and 16 points, changes that by +0.03 eV. Extrapolating the basis, by runs with harder PAW files and cutoffs of up to 260 eV on a coarser mesh, and by a remainder that is fitted to higher cutoffs in small cells, changes it by +0.06 eV. The numerical error is about ±0.06 eV, mostly from the basis.", "With the coupling, r²SCAN's least direct gap is 0.29 eV. Its bands are taken not to be inverted, since the states on the gap's two sides don't exchange their weights on the elements."]}, "run_times": {"this_property": ["G₀W₀@r²SCAN quasiparticle energies with their ground state, 2 runs (10 atoms, 830 bands, 100 eV screening cutoff): 18 s (4 k-points) and 31 s (2×2×2 k-mesh) on 4 vCPUs (Intel Xeon).", "G₀W₀@r²SCAN quasiparticle energies with their ground state (10 atoms, 16 k-points, 830 bands, 100 eV screening cutoff): 9 s on 16 vCPUs (Intel Xeon).", "G₀W₀@r²SCAN quasiparticle energies with their ground state (10 atoms, 4 k-points, 896 bands, 105 eV screening cutoff): 2.9 min on 4 vCPUs (Intel Xeon).", "G₀W₀@r²SCAN quasiparticle energies with their ground state (10 atoms, 4 k-points, 1,693 bands, 165 eV screening cutoff): 3.2 min on 16 vCPUs (Intel Xeon).", "G₀W₀@r²SCAN quasiparticle energies with their ground state (10 atoms, 4 k-points, 3,275 bands, 260 eV screening cutoff): 8.0 min on 60 vCPUs (Intel Xeon).", "r²SCAN+rVV10 single point with band energies (10 atoms, 32 k-points, bands at 2 k-points): 12 s on 4 vCPUs (Intel Xeon).", "r²SCAN single point, 2 runs (10 atoms): 7 s (32 k-points) and 12 s (5×5×5 k-mesh) on 4 vCPUs (AMD EPYC).", "r²SCAN single point with band energies, 3 runs (10 atoms, 32 k-points): from 7 s (bands at 4 k-points) to 21 s (bands at 51 k-points) on 4 vCPUs, summing to 37 s.", "r²SCAN+SOC single point with band energies, 2 runs (10 atoms, 32 k-points): 11 s (with a search for the band edges over many further k-points) and 14 s (bands at 9 k-points) on 16 vCPUs (Intel Xeon).", "Together these used 9.3 vCPU-hours."]}}